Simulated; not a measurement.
{"formula": "SrAl2O4", "space_group": "P2_1", "property": "relaxed structure and ground state", "method": {"name": "PBE", "program": "dft", "in_general": "The crystal is relaxed with density functional theory in a plane-wave PAW code, using PBE, a GGA functional, with spin. DFT starts from a learned potential's guess (PET-MAD or PET-OMat) where that lies near the starting structure, and from the starting structure too where the guess goes far. A few collinear magnetic orders are tried wherever a moment survives, and the relaxation keeps the starting symmetry unless such an order lowers it. All this is at 0 K, for perfectly ordered crystals, without zero-point energy, spin–orbit coupling, a Hubbard U or long-range dispersion forces."}, "structure": {"cell": {"a": 5.21, "b": 8.913, "c": 8.541, "beta": 93.55}, "sites": [["Sr", "2a", 0.2016, 0, 0.0271], ["Sr", "2a", 0.2542, 0.9933, 0.4849], ["Al", "2a", 0.2043, 0.322, 0.3187], ["Al", "2a", 0.22, 0.3219, 0.7074], ["Al", "2a", 0.2744, 0.6526, 0.2005], ["Al", "2a", 0.2845, 0.6594, 0.811], ["O", "2a", 0.0608, 0.1928, 0.8244], ["O", "2a", 0.0899, 0.823, 0.799], ["O", "2a", 0.0986, 0.5055, 0.7356], ["O", "2a", 0.1181, 0.2757, 0.5111], ["O", "2a", 0.3522, 0.5002, 0.3267], ["O", "2a", 0.3566, 0.6055, 0.0087], ["O", "2a", 0.4143, 0.1754, 0.2704], ["O", "2a", 0.439, 0.8196, 0.2641]], "relaxed_in": "PBE", "starting_structure": "a measured one from the Crystallography Open Database", "before_relaxation": {"space_group": "P2_1", "cell": {"a": 5.163, "b": 8.816, "c": 8.447, "beta": 93.42}, "sites": [["Sr", "2a", 0.202, 0, 0.0292], ["Sr", "2a", 0.2507, 0.9929, 0.4905], ["Al", "2a", 0.2025, 0.3222, 0.3191], ["Al", "2a", 0.2236, 0.3244, 0.7087], ["Al", "2a", 0.2713, 0.6535, 0.2003], ["Al", "2a", 0.2842, 0.6615, 0.8105], ["O", "2a", 0.064, 0.1959, 0.826], ["O", "2a", 0.094, 0.8239, 0.794], ["O", "2a", 0.102, 0.5089, 0.735], ["O", "2a", 0.124, 0.2739, 0.513], ["O", "2a", 0.345, 0.4999, 0.327], ["O", "2a", 0.349, 0.6049, 0.01], ["O", "2a", 0.411, 0.1769, 0.264], ["O", "2a", 0.436, 0.8189, 0.265]]}}, "values": {"volume_Å3_per_atom": 14.14, "density_g_per_cm3": 3.45, "formation_energy_eV_per_atom": -3.036, "band_gap_eV": 4.15, "least_direct_gap_eV": 4.25, "magnetic_order": "none"}, "measured": ["Measured at an unlisted temperature: a = 5.163 Å, b = 8.816 Å, c = 8.447 Å and β = 93.42° (Zeitschrift für anorganische und allgemeine Chemie, 1981; COD 2002284). The relaxed volume is 3.1% larger. In the measured cell, the relaxed fractional coordinates put every atom within 0.06 Å of its measured place."], "notes_on_the_results": {"notes": ["Relaxed SrAl₂O₄: space group P2_1, 28 atoms in the primitive cell, 14.14 Å³ per atom, 3.45 g/cm³", "Neighbours: Sr1 has 7 O at 2.52 to 3.05 Å [1 more O at 3.34 Å]. Sr2 has 7 O (6 at 2.53 to 2.74 and 1 at 3.24 Å) and 2 Al at 3.26 Å [2 more O at 3.60 to 3.63 Å]. Al1, Al2, Al3 and Al4 have 4 O at 1.76 to 1.79 Å [AlO₄ tetrahedron, angles 102 to 116°]. O1 and O5 have 2 Al at 1.76 to 1.78 Å (124 to 126° apart) and 1 Sr at 2.52 to 2.53 Å. O2 and O6 have 2 Al at 1.77 to 1.78 Å (120 to 140° apart) and 2 Sr (1 at 2.52 to 2.55 and 1 at 3.05 to 3.24 Å). O3, O4, O7 and O8 have 2 Al at 1.76 to 1.79 Å (121 to 138° apart) and 2 Sr at 2.55 to 2.81 Å. The shortest Al–Al distance is 3.08 Å and Sr–Sr 3.90 Å.", "Formation energy: −3.036 eV per atom, from fcc Sr (space group Fm-3m), fcc Al (space group Fm-3m) and O₂ molecules.", "Magnetism: no moments survive from a start with parallel spins.", "Band gap (PBE): 4.15 eV, indirect, from the zone-boundary point k = (0.5, 0, 0) to Γ. The least direct gap is 4.25 eV, at Γ. Here k is in the reciprocal axes of the conventional cell."]}, "run_times": {"this_calculation": ["The learned potential PET-MAD, first guess at the structure, which DFT may not use (28 atoms): 14 s on 4 vCPUs (Intel Xeon).", "PBE single point (28 atoms, 24 k-points, spin-polarised): 15 s on 4 vCPUs (AMD EPYC).", "PBE single point (28 atoms, 108 k-points): 12 s on 16 vCPUs (AMD EPYC).", "PBE relaxation (28 atoms, 24 k-points, 6 steps): 24 s on 16 vCPUs (AMD EPYC).", "PBE single point with band energies (28 atoms, 24 k-points, bands at 66 k-points): 15 s on 16 vCPUs (AMD EPYC).", "PBE single point with band energies, 2 runs (28 atoms, 24 k-points): 17 s (bands at 10 k-points) and 20 s (bands at 20 k-points) on 4 vCPUs (AMD EPYC).", "Together these used 18 vCPU-minutes."]}}